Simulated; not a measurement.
{"formula": "Rb2FeF5", "space_group": "Pnma", "property": "lattice thermal conductivity", "of": {"temperature_K": 600}, "method": {"name": "the phonons' Boltzmann equation with three-phonon, four-phonon and isotope scattering but none by spins, and wave-like tunnelling between branches, on forces from r²SCAN+U", "program": "The DFT code, phono3py 4.13 and FourPhonon 1.3, with our own scripts for the force constants", "known_error": "In our tests near 300 K, some in PBEsol, crystals that were too anharmonic for this method or had imaginary modes came out at 0.3 to 4 times the measured value."}, "notes": ["The forces are those of the antiferromagnetic state that was calculated, at 0 K. Heat that the spins carry is left out, and so is their scattering of phonons. That scattering would lower the lattice's part, above all where the spins are disordered. In our test at 300 K, MnF₂, MnO and MnTe, and NiO and Fe₂O₃ with a U, came out at 0.7 to 1.4 times their measured conductivities, but Cr₂O₃ at 3.4 times.", "An element's sites are numbered in the order in which the structure lists them.", "Wavevectors q are in the reciprocal axes of the conventional cell.", "The remaining notes are on the crystal's structure and ground state.", "In our tests on five chlorides and bromides, the gap in r²SCAN with a U was up to 1.5 eV too narrow. We have tested no fluoride, whose gap may be several eV too narrow.", "r²SCAN+U can choose the wrong magnetic order, or give one to a crystal that really has none."], "caution": "Some of these results are doubtful; see the notes after them.", "structure": {"cell": {"a": 7.529, "b": 5.816, "c": 12}, "sites": [["Rb", "4c", 0.0146, 0.25, 0.2231], ["Rb", "4c", 0.3452, 0.25, 0.9156], ["Fe", "4c", 0.336, 0.25, 0.564], ["F", "4a", 0, 0, 0], ["F", "4c", 0.2179, 0.25, 0.4207], ["F", "4c", 0.486, 0.25, 0.691], ["F", "8d", 0.1886, 0.0106, 0.6183]], "relaxed_in": "r²SCAN+U (U = 2.5 eV on Fe)", "starting_structure": "a measured one from the Crystallography Open Database"}, "values": {"conductivity_W_per_m_K": null}, "ground_state": {"method": "r²SCAN+U", "program": "dft", "energy_above_hull_meV_per_atom": 0, "magnetic_order": "antiferromagnetic"}, "notes_on_the_results": {"notes": ["The conductivity isn't settled, since in displacements as large as thermal motion's at 600 K the cubic forces are 34.7% of the harmonic ones, and we trust force constants of the lattice at rest only up to 30%. The fitted force constants give no imaginary phonon.", "Its phonons' widths are on average 16.3% of their frequencies, counting none as over 100%, where we trust this perturbation theory only up to 8%. Without four-phonon scattering, whose calculated rates are unsure once they are so high, the mean width would be 9.6%. The solution itself came to 0.62 W/(m K), as a mean over directions. That and the figures below may be far off, and count as no values. In our tests, crystals that were too anharmonic mostly came out at 0.4 to 0.9 times their measured conductivities, but CuI at 4 times. The force constants were fitted to the forces in 46 randomly displaced supercells, with Born charges found by perturbation theory with PBEsol+U, on the crystal as relaxed in that, with a U of 3.5 eV on Fe.", "By direction, the solution came to 0.56 W/(m K) along a, 0.77 along b and 0.52 along c.", "The heat capacity is 2.44 MJ/(m³ K). In displacements as large as classical thermal motion's, the cubic forces are 35% of the harmonic ones. The strongest bonds set that figure, which says little of a loosely held atom. Over all the modes, most of which carry little heat, the phonons' widths are on average 16.3% of their frequencies, and would be 9.6% without four-phonon scattering. Four-phonon collisions make 24% of the scattering of those that carry the heat.", "Half of the heat is carried by phonons below 41 cm⁻¹, and nine tenths below 239, in a spectrum that reaches 563 and whose widest gap runs from 295 to 354. Half is carried by free paths of over 3.0 nm, in modes that hold 0.73% of the heat capacity. Half is carried by phonons that are faster than 2.0 km/s, and half by those that live longer than 1.4 ps. These medians follow whichever modes still carry the heat, so more scattering can raise them.", "By frequency, in steps of 50 cm⁻¹ from zero, the shares of the heat are 64, 18, 4, 1, 4, 4, 0, 0 and 1%, with 5% above 450. By branch, counted from the lowest at each wavevector, the first 6 carry 22, 23, 10, 7, 4 and 3%, and the other 90 together 31%.", "These are the 8 modes with the largest shares of the heat on this mesh of 147 wavevectors, each with its number of equivalent wavevectors, its frequency, speed and lifetime, and their joint share: branch 3 at q = (0, 1/7, 0), ×2, 35 cm⁻¹, 4.1 km/s, 3.2 ps, 4.6%; branch 4 at q = (1/7, 1/7, 0), ×4, 41 cm⁻¹, 3.8 km/s, 2.1 ps, 4.2%; branch 3 at q = (1/7, 0, 0), ×2, 23 cm⁻¹, 3.6 km/s, 3.7 ps, 2.8%; branch 2 at q = (0, 1/7, 0), ×2, 19 cm⁻¹, 2.3 km/s, 6.0 ps, 2.8%; branch 2 at q = (1/7, 0, 1/3), ×4, 25 cm⁻¹, 2.1 km/s, 3.9 ps, 2.8%; branch 7 at q = (1/7, 1/7, 1/3), ×8, 53 cm⁻¹, 2.7 km/s, 1.2 ps, 2.3%; branch 1 at q = (1/7, 1/7, 0), ×4, 23 cm⁻¹, 2.2 km/s, 3.4 ps, 2.3%; branch 1 at q = (1/7, 0, 0), ×2, 13 cm⁻¹, 2.1 km/s, 9.0 ps, 2.3%. The modes nearest Γ also stand for the longer waves that the mesh misses, so their shares, and those of the lowest frequencies, depend on the mesh. The four-phonon rates are sampled at random, so the lifetime and share of a mode that is scattered mostly that way can be far off.", "It would be 14% higher without four-phonon scattering, the same with one isotope of each element, and the same by relaxation times. Tunnelling between modes gives 62% of it, or 0.38 W/(m K), which is left out of the shares of the heat above. Our own correction for the longest sound waves, which phono3py's mesh samples poorly, gives 6% of the conductivity. In grains of 100 nm, whose walls scatter every phonon, it is 0.61 W/(m K), or 98% as much. That includes 0.38 W/(m K) of tunnelling, which was calculated again with the walls' scattering added to the modes' widths. Of the heat in those grains, tunnelling aside, half is carried below 41 cm⁻¹ and nine tenths below 247, and the lowest three branches carry 53%. With tunnelling, the conductivity within such a grain is 0.55 W/(m K) along a, 0.75 along b and 0.52 along c. Tunnelling isn't calculated again for the mean values without four-phonon scattering and with one isotope of each element, but is held at 0.38 W/(m K).", "By the fitted force constants, the lowest optical mode at Γ is 34 cm⁻¹, with 60% of its kinetic energy on Rb (46% on Rb2 and 14% on Rb1) and 33% on F (17% on F4); and the lowest mode of the waves that double the cell, at q = (0, 0, 1/2), is 29 cm⁻¹, moving the atoms mostly along a, with 56% of its kinetic energy on Rb (35% on Rb2 and 21% on Rb1), 27% on F (12% on F4) and 17% on Fe. Under 40 cm⁻¹ the fit can be off by tens of cm⁻¹, and can hide a weak instability. A mode can be low because its atoms are heavy, so these shares needn't show which atom is held most loosely.", "At 600 K its phonons are strongly damped. Heat then also shifts their frequencies, which is left out, and can change the value by a third or more.", "A separate calculation of its harmonic spectrum, by frozen waves, found no imaginary mode at its own wavevectors."]}, "run_times": {"this_property": ["Drawing of randomly displaced supercells: 3 s on 4 vCPUs (AMD EPYC).", "r²SCAN+U single point, 50 runs (spin-polarised): from 14 s (96 atoms, 2 k-points) to 1.8 min (160 atoms, 6 k-points) on 16 vCPUs (AMD EPYC), summing to 31 min.", "PBEsol+U single point (32 atoms, 16 k-points, spin-polarised): 33 s on 4 vCPUs (AMD EPYC).", "PBEsol+U single point (32 atoms, 80 k-points, spin-polarised): 29 s on 16 vCPUs (AMD EPYC).", "PBEsol+U relaxation (32 atoms, 16 k-points, spin-polarised, 5 steps): 23 s on 16 vCPUs (AMD EPYC).", "PBEsol+U single point with band energies, 2 runs (32 atoms, 80 k-points, spin-polarised): 58 s (bands at 59 k-points) and 68 s (bands at 56 k-points) on 16 vCPUs (AMD EPYC).", "PBEsol+U DFPT permittivity and Born charges with their ground state (32 atoms, 16 k-points, further k-points of its own for the field's response, spin-polarised): 53 s on 16 vCPUs (AMD EPYC).", "phono3py and FourPhonon, phonon Boltzmann transport with three-phonon scattering and randomly sampled four-phonon processes, after a fit of force constants to given forces (32 atoms, 147 three-phonon q-points): 6.2 min on 16 vCPUs (AMD EPYC).", "Together these used 11 vCPU-hours."]}}